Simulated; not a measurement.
{"formula": "SrCa7Mn7TiO21", "space_group": "P1", "property": "orbital make-up of the electronic states", "method": {"name": "r²SCAN+U (U = 1.7 eV on Mn and 1.4 eV on Ti), with Löwdin's projections of the states", "program": "our DFT code", "known_error": "In our tests on eleven compounds of Cr to Ni, VASP's U, which acts on other orbitals than our DFT code's, gave the d states 1 to 9 points more of the valence edge, in one made the lowest empty state another band's, and moved the d states' centre up by up to 0.4 eV and the anion's p down by up to 0.6 in the five where those were compared, while another choice of orbitals often changes a share by 10 to 60% of itself."}, "notes": ["Our DFT code projects the states on free atoms' orbitals, made orthogonal by Löwdin's method, and our own script averages over energy, so counts and shares are approximate.", "A shell's centre is the mean energy of the middle 80% of its filled states, over all its element's atoms, and its marks are the means around their 10% and 90% points. Its count includes its share of the bonds, so a formally empty shell has one too.", "What a shell has below the lowest energy that is counted, as in the 2s bands of N, O and F, is left out, so its count can be short.", "Energies are from the Fermi level, and states are counted down to −12 eV. A shell may have gaps between its marks, so its centre is a mean and needn't be a level. Weight in a distant band can pull a mark far out, and the centre too.", "The U lowers the filled states of the shell that it acts on and raises the empty ones, so these figures depend on its size.", "Densities of states are of both spins, and are converged to about 5%, except beside narrow peaks and in dips. Those at the Fermi level are averaged over about 0.1 eV, so beside a steep edge they take in its tail.", "The rest of the states lies in shells that aren't named, such as most elements' outer s, or in no orbital, as between the atoms. Most metals' empty p shells aren't projected on, so their neighbours' counts and shares take in part of that weight.", "The empty d shells of Sr and Ca are projected on for the shares, and not for the counts.", "The d shells of Sr and Ca are wide enough to take in part of the neighbours' states, so their weight at the Fermi level can be too high.", "The remaining notes are on the crystal's structure and ground state.", "r²SCAN+U can choose the wrong magnetic order, or give one to a crystal that really has none."], "caution": "The crystal's structure or ground state is in some doubt; see the notes after the results.", "structure": {"cell": {"a": 7.605, "b": 7.645, "c": 7.656, "alpha": 90.49, "beta": 90.05, "gamma": 90.22}, "sites": [["Sr", "1a", -0.0032, -0.0049, 0.0039], ["Ca", "1a", 0.001, 0.5183, 0.0517], ["Ca", "1a", 0.5085, 0.5534, 0.5128], ["Ca", "1a", 0.5172, 0.5263, 0.0478], ["Ca", "1a", 0.5157, 0.0075, 0.4844], ["Ca", "1a", 0.5069, 0, 0.9949], ["Ca", "1a", 0.9731, 0.5156, 0.5012], ["Ca", "1a", 0.9965, 0.9735, 0.5066], ["Mn", "1a", 0.2517, 0.7377, 0.7557], ["Mn", "1a", 0.2584, 0.2687, 0.2554], ["Mn", "1a", 0.258, 0.7729, 0.2652], ["Mn", "1a", 0.752, 0.7541, 0.2628], ["Mn", "1a", 0.7537, 0.2384, 0.7508], ["Mn", "1a", 0.7549, 0.2597, 0.2609], ["Mn", "1a", 0.7515, 0.7475, 0.7631], ["Ti", "1a", 0.2516, 0.2815, 0.7663], ["O", "1a", 0.0083, 0.3036, 0.2731], ["O", "1a", 0.0021, 0.7571, 0.7277], ["O", "1a", 0.0531, 0.1606, 0.7286], ["O", "1a", 0.2103, 0.0236, 0.2603], ["O", "1a", 0.2259, 0.7565, 0.0079], ["O", "1a", 0.2406, 0.4845, 0.652], ["O", "1a", 0.2526, 0.3288, 0.9953], ["O", "1a", 0.2878, 0.8094, 0.5162], ["O", "1a", 0.3021, 0.5219, 0.2822], ["O", "1a", 0.4554, 0.1699, 0.7284], ["O", "1a", 0.5006, 0.7246, 0.7964], ["O", "1a", 0.508, 0.209, 0.2479], ["O", "1a", 0.5088, 0.8108, 0.2283], ["O", "1a", 0.713, 0.508, 0.2937], ["O", "1a", 0.7264, 0.7909, 0.5103], ["O", "1a", 0.7404, 0.9899, 0.8039], ["O", "1a", 0.7646, 0.2749, 0.0049], ["O", "1a", 0.7536, 0.4887, 0.7137], ["O", "1a", 0.764, 0.1904, 0.499], ["O", "1a", 0.7811, 0.725, 0.0147], ["O", "1a", 1.004, 0.7388, 0.2902]], "relaxed_in": "r²SCAN+U (U = 1.7 eV on Mn and 1.4 eV on Ti)", "starting_structure": "a calculated one from the Materials Project"}, "values": {"filled_shells": {"Mn 3d": {"electrons_per_atom": 4.9, "centre_eV": -4.36, "lower_mark_eV": -6.2, "upper_mark_eV": -1.6}, "Ti 3d": {"electrons_per_atom": 2.1, "centre_eV": -4.41, "lower_mark_eV": -5.5, "upper_mark_eV": -2.6}, "O 2p": {"electrons_per_atom": 5.2, "centre_eV": -3.58, "lower_mark_eV": -5.8, "upper_mark_eV": -1.7}}, "states_at_the_fermi_level_per_eV_per_atom": 0.082, "mean_states_per_eV_per_atom_in_ranges_from_the_fermi_level": {"−1.5 to 0 eV": 0.15, "−0.3 to 0 eV": 0.061, "0 to 0.3 eV": 0.082, "0 to 1.5 eV": 0.081}, "shares_at_the_fermi_level_percent": {"Mn 3d": 55, "O 2p": 34, "Ca 3d": 1, "the rest": 9}, "states_at_the_fermi_level_per_eV_per_atom_of_its_element": {"Sr 4d": 0.011, "Ca 3d": 0.005, "Mn 3d": 0.24, "Ti 3d": 0.008, "O 2p": 0.049}}, "ground_state": {"method": "r²SCAN+U", "program": "our DFT code", "energy_above_hull_meV_per_atom": 97, "magnetic_order": "ferrimagnetic", "kind_of_order_is_decided_in_this_method": false}, "notes_on_the_results": {"notes": ["Within 1.5 eV of the Fermi level the density of states, per eV and atom and averaged over about 0.1 eV, is highest (0.59) at the lower end of that range. Within 1.5 eV of the Fermi level it is lowest (0.016) at −0.55 eV.", "The remaining notes are on the crystal's structure and ground state.", "The magnetic order is undecided, since the lowest states are too close to rank with confidence.", "Against the structure on which the magnetic orders were first compared, the lowest one's relaxation shifts atoms by up to 0.15 Å.", "The electrons with a U may settle in several states, and this is the lowest that a search found in this cell.", "The crystal comes out as a metal with its U, which suits insulators: a U favours moments, and an order of charges or orbitals that would open a gap can be missed."]}, "run_times": {"this_property": ["Our DFT code, r²SCAN+U single point with density of states, 2 runs (37 atoms, 5×5×5 k-mesh, 9×9×9 k-mesh for the density of states, spin-polarised): 14 to 15 min each on 16 vCPUs (AMD EPYC).", "Of these, the runs added for the analysis of the shells (methods run: r²SCAN+U) used 3.8 vCPU-hours.", "Of these, the runs added for the analysis of the Fermi level (methods run: r²SCAN+U) used 4.1 vCPU-hours.", "A calculation may also rest on runs that weren't added for it."]}}